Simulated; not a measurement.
{"formula": "BiVO4", "space_group": "I4_1/amd", "property": "point defect", "of": {"defect": "N on O's site"}, "method": {"name": "HSE06 supercell at one k-point, with the atoms held where r²SCAN left them after a search in PBEsol, and corrected for its size", "program": "VASP 6.6.1, with our DFT code for the band gap and the permittivities, and pydefect 0.10.1 for the correction", "known_error": "Only two deep acceptors' levels were checked, which were 0.06 and 0.13 eV deeper than measured."}, "notes": ["Charges from +1 to −1 were calculated, in a supercell of 48 atoms whose images lie 9.7 Å apart. There, at one mean-value k-point, away from Γ, VASP relaxed eleven defect structures with PBEsol, and then, with r²SCAN, the best at each charge that the defect held. A relaxation stops, often at its first step in the second functional, once it is predicted to gain under 4 meV more in the first or 8 meV in the second, and that gain is counted. One that runs out of steps may have up to 50 meV left. The size correction (after Kumagai and Oba) uses a static permittivity of 49 to 52 by axis.", "Each charge's spin was chosen at a k-point that splits degenerate levels, and in PBEsol unless another came close there, so a higher one may be the true one. Only the nearest neighbours are listed, so longer bonds may be left out.", "In such a compound of Bi and V, HSE06's gap may be too wide as well as too narrow, and the levels' depths err with it.", "The remaining notes are on the crystal's structure and ground state.", "With spin–orbit coupling a gap in r²SCAN is usually too narrow, so it needn't be nearer the real one than the gap without."], "caution": "Some of these results are doubtful; see the notes after them.", "structure": {"origin_choice": 2, "cell": {"a": 7.303, "c": 6.441}, "sites": [["Bi", "4a", 0, 0.75, 0.125], ["V", "4b", 0, 0.25, 0.375], ["O", "16h", 0, 0.0689, 0.2059]], "relaxed_in": "r²SCAN", "starting_structure": "a measured one from the Crystallography Open Database"}, "values": {"host_band_gap_eV": 3.74, "stable_charges": [1, 0, -1], "transition_levels": [{"charges": "+1/0", "above_valence_band_eV": 0.74, "below_conduction_band_eV": 3.0}, {"charges": "0/-1", "above_valence_band_eV": 1.21, "below_conduction_band_eV": 2.53}]}, "ground_state": {"method": "r²SCAN", "program": "our DFT code", "energy_above_hull_meV_per_atom": 0, "magnetic_order": "none"}, "notes_on_the_results": {"notes": ["VASP then ran HSE06 on three of the defect's structures and on the perfect cell, with the atoms held. Those are the states that were stable in r²SCAN or might become so, and the hybrid hasn't tested any other charge. The valence-band top is the perfect cell's highest level, moved by r²SCAN's step from its k-point to the true top, and the gap of 3.7 eV is HSE06's by our DFT code. These values leave out spin–orbit coupling, which narrows the ground state's gap by 0.20 eV.", "As the Fermi level rises through the gap, the defect's charge goes from +1 to 0, then −1. (+1/0) lies 0.74 eV above the valence-band top and 3.00 eV below the conduction-band bottom. (0/−1) lies 1.21 eV above the valence-band top and 2.53 eV below the conduction-band bottom.", "Counting from the valence-band top, the study from r²SCAN's energies, in the same gap, has (+1/0) at 0.72 eV; (0/−1) at 1.18 eV.", "At a charge of −1, it has 1 V at 1.72 Å, where O had 1 V at 1.71 Å. At a charge of 0, with one unpaired electron and 66% of the atoms' spin on one N, it has 1 V at 1.82 Å, where O had 1 V at 1.71 Å. At a charge of +1, with two unpaired electrons and 63% of the atoms' spin on one N, it has 1 V at 1.90 Å, where O had 1 V at 1.71 Å.", "At a charge of +1, HSE06 leaves a force of 1.1 eV/Å, net of any in the perfect cell, on an atom, so that state might gain up to some tenths of an eV by relaxing.", "Another form of this crystal is 1 meV per atom lower, so this one may be unstable to a distortion that this supercell can't hold.", "The remaining notes are on the crystal's structure and ground state.", "Without spin–orbit coupling, a wide gap in r²SCAN of an oxide of Bi is typically within about 10% of the measured edge of absorption."]}, "run_times": {"this_property": ["Our DFT code, r²SCAN single point (12 atoms, 4×4×4 k-mesh): 8 s on 4 vCPUs (AMD EPYC).", "Our DFT code, HSE06 single point with band energies (12 atoms, 4×4×4 k-mesh, bands at 3 k-points): 38 s on 16 vCPUs (AMD EPYC).", "Our DFT code, r²SCAN single point with band energies (12 atoms, 5×5×5 k-mesh, bands at 4 k-points): 7 s on 4 vCPUs (AMD EPYC).", "Our DFT code, r²SCAN DFPT Γ-point phonons, permittivity and Born charges with their ground state (12 atoms, 5×5×5 k-mesh, further k-points of its own for the field's response): 34 s on 16 vCPUs (AMD EPYC).", "pydefect, finite-size charge corrections, 12 runs: 2 to 3 s each on 4 vCPUs, summing to 28 s.", "Its runs, timed or not, include those on the perfect crystal, and the semilocal search for the defect's structures."]}}